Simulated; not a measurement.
{"formula": "Rb3Dy3HfS8", "space_group": "R-3m", "property": "band gap", "method": {"name": "HSE06, without phonons or spin–orbit coupling", "program": "our DFT code", "known_error": "In our tests on six semiconductors with 4f electrons in the core, HSE06's gap was narrower than the measured one, mostly an edge of absorption, by 0.35 eV on average and by up to 0.6."}, "notes": ["Real 4f levels can lie within the gap, and absorb light below it.", "The remaining notes are on the crystal's structure and ground state.", "Dy is calculated as trivalent, with its 4f electrons held in the core, so their moment and levels are left out. Its PAW file is pslibrary's, regenerated with an added f projector that was set by agreement with VASP."], "structure": {"cell": {"a": 7.873, "c": 23.216}, "sites": [["Rb", "9d", 0.5, 0, 0.5], ["Dy", "9e", 0.5, 0, 0], ["Hf", "3a", 0, 0, 0], ["S", "6c", 0, 0, 0.269], ["S", "18h", 0.1575, 0.8425, 0.0618]], "relaxed_in": "r²SCAN+rVV10", "starting_structure": "a calculated one from the Alexandria database"}, "values": {"band_gap_eV": 2.84, "gap_type": "direct", "valence_top_at": "Γ", "conduction_bottom_at": "Γ", "least_direct_gap_eV": 2.84}, "ground_state": {"method": "r²SCAN+rVV10", "program": "our DFT code", "energy_above_hull_meV_per_atom": 3, "band_gap_eV": 2.26, "magnetic_order_without_4f_moments": "none"}, "run_times": {"this_property": ["Our DFT code, HSE06 single point with band energies (15 atoms, 25 k-points, bands at 3 k-points): 2.5 min on 16 vCPUs (Intel Xeon)."]}}